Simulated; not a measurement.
{"formula": "LuFeO3", "space_group": "Pnma", "property": "altermagnetism and spin splitting", "method": {"name": "r²SCAN+U (U = 2.5 eV on Fe)", "program": "dft", "known_error": "Its classing of a given order agreed with a second analysis for all 137 antiferromagnets in our tests, and r²SCAN overstated the largest splitting by 40% in the one metal that we set against photoemission (Yang et al., arXiv:2405.12575)."}, "notes": ["In the calculated order, spins are opposed in all of the Fe–Fe pairs at 3.80 Å and in none at 5.20 Å. The real crystal's pattern can be another.", "A mean splitting is over a k-mesh with points where symmetry allows no splitting, which in our tests made it typically 5% too low, and can hide most of a small one.", "The remaining notes are on the crystal's structure and ground state.", "In our tests on oxides, the gap in r²SCAN with a U missed measured ones by 0.5 eV on average, and was about as often too wide as too narrow.", "r²SCAN+U can choose the wrong magnetic order, or give one to a crystal that really has none."], "values": {"is_altermagnet": true, "largest_spin_moment_within_a_sphere_μB": 3.93, "wave_type": "d", "mean_splitting_in_the_top_1_eV_of_filled_states_eV": 0.024, "mean_splitting_in_the_bottom_1_eV_of_empty_states_eV": 0.006, "largest_splitting_in_those_filled_states_eV": 0.158, "is_clearly_below_other_sorts_of_order": true, "best_other_order_less_best_altermagnet_meV_per_magnetic_atom": 26}, "measured": ["Measured on LuFeO3 (P63cm): ordered moment 2.84 μB (for Fe, 6 K, neutron diffraction).", "Measured on LuFeO3 (P63cm): ordered moment 2.84 μB (for Fe, at 6 K, by neutron diffraction, on a bulk sol-gel sample)."], "structure": {"cell": {"a": 5.553, "b": 7.588, "c": 5.204}, "sites": [["Lu", "4c", 0.0717, 0.25, 0.478], ["Fe", "4a", 0, 0, 0], ["O", "4c", 0.4519, 0.25, 0.6244], ["O", "8d", 0.1933, 0.5633, 0.6896]], "relaxed_in": "r²SCAN+U (U = 2.5 eV on Fe)", "starting_structure": "a measured one from the Crystallography Open Database"}, "ground_state": {"method": "r²SCAN+U", "program": "dft", "energy_above_hull_meV_per_atom": 0, "magnetic_order": "antiferromagnetic"}, "notes_on_the_results": {"notes": ["It is an altermagnet, of d-wave type. No translation or inversion takes one spin's atoms to the other's, but a twofold screw rotation does. So the two spins' bands are split, with a sign that changes across two surfaces through Γ. Of the orders that were searched, the best that isn't an altermagnet lies 26 meV per Fe higher. That compares the best order of each sort on the structure and k-points of the search's rougher runs, and so leaves out what each gains by relaxing. An order that alternates from cell to cell is no altermagnet. For each of the 7 distinct ways to double the cell, the one that is most like this order was also run, with no atom moved from this order's own relaxed structure. The lowest of those, which alternates across the (010) planes, lies 27 meV per Fe higher. The energy that is given for the best other order counts the lowest of the doubled cells too.", "The splittings leave out spin–orbit coupling, and are between each band and the same band of the other spin at its k-point. The largest splitting found in the top 1 eV of the filled states is 0.16 eV, between −1.12 and −0.96 eV from the valence top, at a point near k = (0.5, 0.38, 0.25). Bands are paired in order of energy, which understates a splitting where they cross. Here k is in the reciprocal axes of the conventional cell."]}, "run_times": {"this_property": ["r²SCAN+U single point, 8 runs (spin-polarised): from 23 s (20 atoms, 128 k-points) to 62 s (40 atoms, 64 k-points) on 16 vCPUs (AMD EPYC), summing to 5.6 min."]}}